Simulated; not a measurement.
{"formula": "MgZr3PdPt2In2", "space_group": "Amm2", "property": "Bader charges", "method": {"name": "r²SCAN, with Bader's analysis of the density", "program": "our DFT code", "known_error": "In our tests on over 100 crystals, our DFT code's and VASP's mean charges of an element differed by 0.01 e in the median, and by about 0.3 e at most, in perchlorates, where our DFT code's match a calculation with all the electrons."}, "notes": ["A Bader charge is not an oxidation state: in a salt it's usually smaller, and in an alloy it also counts how the atoms share the space.", "Our own script averages the atoms' charges, and gives any maximum of the density on a bond between two like atoms of a non-metal or metalloid to those atoms.", "Electrons between the atoms, as in an electride, count as an atom's unless the density has a maximum there.", "The values leave out spin–orbit coupling."], "values": {"mean_charges_e": {"Mg": 1.53, "Zr": 1.63, "Pd": -1.78, "Pt": -2.29, "In": -0.04}, "mean_basin_volumes_Å3": {"Mg": 5.8, "Zr": 15.1, "Pd": 25.1, "Pt": 28.4, "In": 20.3}}, "structure": {"cell": {"a": 3.575, "b": 13.133, "c": 7.392}, "sites": [["Mg", "2a", 0, 0, 0], ["Zr", "2b", 0.5, 0, 0.3338], ["Zr", "4e", 0.5, 0.1997, 0.9545], ["Pd", "2b", 0.5, 0, 0.7464], ["Pt", "4d", 0, 0.1629, 0.2378], ["In", "4d", 0, 0.1329, 0.6154]], "relaxed_in": "r²SCAN", "starting_structure": "a calculated one from the Open Quantum Materials Database"}, "ground_state": {"method": "r²SCAN", "program": "our DFT code", "energy_above_hull_meV_per_atom": 21, "magnetic_order": "none"}, "run_times": {"this_property": ["Our DFT code, r²SCAN single point with Bader charges (9 atoms, 540 k-points): 54 s on 4 vCPUs (AMD EPYC)."]}}